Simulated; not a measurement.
{"formula": "Pd5Al3", "space_group": "Pbam", "property": "surface energy and work function", "of": {"face": "(2 0 1)", "termination": "PdAl, with Pd at 0.12 Å beneath it as cut"}, "method": {"name": "r²SCAN on a slab", "program": "dft", "known_error": "In our r²SCAN tests, work functions were 0.2 eV too low on average and up to 0.7 (37 faces of 16 crystals), and five elements' mean surface energies within 21% of measurement; compounds' are untested."}, "notes": ["The surface stress is rough: in our test on one face of a metal, it went from 0.8 to 1.9 N/m with the mesh and the thickness.", "The cut breaks 27.4 Pd–Al (2.52 to 2.84 Å) and 17.6 Pd–Pd (2.71 to 3.00 Å) bonds per nm², for the two new faces together.", "The slab is bare and stoichiometric. A learned potential (PET-OMat) chose its cut and starting positions, from which r²SCAN relaxed it. A reconstruction may have been missed, and no other thickness was tried."], "caution": "The crystal's structure or ground state is in some doubt; see the notes after the results.", "structure": {"cell": {"a": 5.376, "b": 10.51, "c": 4.045}, "sites": [["Pd", "2a", 0, 0, 0], ["Pd", "4g", 0.096, 0.2673, 0], ["Pd", "4h", 0.187, 0.6061, 0.5], ["Al", "2c", 0, 0.5, 0], ["Al", "4h", 0.1641, 0.8581, 0.5]], "relaxed_in": "r²SCAN", "starting_structure": "a calculated one from the Materials Project", "slab": {"atoms": 80, "thickness_A": 11.2, "surface_cell": {"a": 9.71, "b": 10.51, "gamma": 90.0}}}, "values": {"surface_energy_J_per_m2": 1.51, "work_function_eV": 4.8, "tensile_surface_stress_averaged_over_directions_N_per_m": 2.5, "outer_atoms_move_out_from_slab_middle_A": {"Al": -0.09, "Pd": -0.04}}, "ground_state": {"method": "r²SCAN", "program": "dft", "energy_above_hull_meV_per_atom": 0, "magnetic_order": "none"}, "notes_on_the_results": {"notes": ["The remaining notes are on the crystal's structure and ground state.", "Learned potentials relaxed some other structures of this formula and put them higher, and DFT didn't calculate them, so one may still be lower."]}, "run_times": {"this_property": ["The learned potential PET-OMat, first guess at the structure, which DFT may not use (16 atoms): 11 s on 4 vCPUs (AMD EPYC).", "The learned potential PET-OMat, screening and relaxations of candidate slabs, 4 runs: from 35 s (at most 112 atoms, 1 face) to 3.2 min (at most 112 atoms, 14 faces) on 16 vCPUs, summing to 5.8 min.", "r²SCAN relaxation in a fixed cell, 3 runs (cell with vacuum): from 89 s (16 atoms, 63 k-points, 6 steps) to 18 min (80 atoms, 16 k-points, 4 steps) on 16 vCPUs, summing to 23 min.", "r²SCAN single point, 6 runs: from 19 s (16 atoms, 1,078 k-points) to 3.2 min (80 atoms, 36 k-points, cell with vacuum) on 16 vCPUs (AMD EPYC), summing to 6.2 min.", "Together these used 9.4 vCPU-hours.", "These runs were for 3 cuts of its faces together."]}}